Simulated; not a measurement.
{"formula": "CuS", "space_group": "P6_3/mmc", "property": "relaxed structure and ground state", "method": {"name": "PBEsol", "program": "dft", "in_general": "The crystal is relaxed with density functional theory in a plane-wave PAW code, using PBEsol, a GGA functional, with spin. DFT starts from a learned potential's guess (PET-MAD or PET-OMat) where that lies near the starting structure, and from the starting structure too where the guess goes far. A few collinear magnetic orders are tried wherever a moment survives, and the relaxation keeps the starting symmetry unless such an order lowers it. All this is at 0 K, for perfectly ordered crystals, without zero-point energy, spin–orbit coupling, a Hubbard U or long-range dispersion forces."}, "values": {"volume_Å3_per_atom": 16.32, "density_g_per_cm3": 4.86, "formation_energy_eV_per_atom": -0.233, "band_gap_eV": 0.0, "magnetic_order": "none"}, "structure": {"cell": {"a": 3.739, "c": 16.178}, "sites": [["Cu", "2c", "1/3", "2/3", 0.25], ["Cu", "4f", "1/3", "2/3", 0.6074], ["S", "2d", "1/3", "2/3", 0.75], ["S", "4e", 0, 0, 0.0651]], "relaxed_in": "PBEsol", "starting_structure": "a measured one from the Crystallography Open Database", "before_relaxation": {"space_group": "P6_3/mmc", "cell": {"a": 3.796, "c": 16.382}, "sites": [["Cu", "2c", "1/3", "2/3", 0.25], ["Cu", "4f", "1/3", "2/3", 0.6072], ["S", "2d", "1/3", "2/3", 0.75], ["S", "4e", 0, 0, 0.0637]]}}, "measured": ["Measured at an unlisted temperature: a = 3.796 Å and c = 16.382 Å (Ohmasa et al., Mineralogical Journal, 1977; COD 9009723). The relaxed volume is 4.2% smaller. In the measured cell, the relaxed fractional coordinates put every atom within 0.03 Å of its measured place."], "notes_on_the_results": {"notes": ["Relaxed CuS: space group P6_3/mmc, 12 atoms in the primitive cell, 16.32 Å³ per atom, 4.86 g/cm³", "Neighbours: Cu1 has 3 S at 2.16 Å [CuS₃ trigonal plane]. Cu2 has 4 S (3 at 2.26 and 1 at 2.31 Å) [CuS₄ tetrahedron]. S1 has 5 Cu (3 at 2.16 and 2 at 2.31 Å). S2 has 1 S at 2.11 Å and 3 Cu at 2.26 Å. The shortest Cu–Cu distance is 3.16 Å.", "Formation energy: −0.233 eV per atom, from fcc Cu (space group Fm-3m) and orthorhombic S₈ (space group Fddd).", "Magnetism: no moments. No lower state came from starting with parallel spins.", "Band gap (PBEsol): none, so it is a metal. Its electrons could fill whole bands, but these overlap the next by at least 1.72 eV. The density of states at the Fermi level, averaged over about 0.1 eV, is 0.28 per eV per atom."]}, "run_times": {"this_calculation": ["PBEsol single point, 5 runs (12 atoms): from 3 s (300 k-points, light settings) to 26 s (300 k-points, spin-polarised, light settings) on 4 vCPUs, summing to 53 s.", "PBEsol relaxation (12 atoms, 300 k-points, 5 steps): 41 s on 4 vCPUs (Intel Xeon).", "PBEsol single point with band energies (12 atoms, 363 k-points, bands at 108 k-points): 14 s on 4 vCPUs (AMD EPYC).", "Together these used 7.2 vCPU-minutes."]}}